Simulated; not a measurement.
{"formula": "La3Mg4Ir4", "space_group": "Immm", "property": "relaxed structure and formation energy", "method": {"name": "r²SCAN", "program": "our DFT code", "known_error": "On alloys and other crystals with few anions or none in our tests, it missed measured formation enthalpies by 0.05 eV per atom and volumes by 1.5% on average. Its competing phases and elements may have used any of our builds. Put on one zero, their energies agreed within 0.13 meV per atom in nine of ten, but about one magnetic run in fifty ended in another state."}, "notes": ["The values with spin–orbit coupling rest on a further run, with no atom moved. All the others leave it out. In our tests on six compounds, our DFT code and VASP differed by 0.01 eV per atom on average in the coupling's effect on the formation energy.", "The hull is built from a list of measured and predicted phases of these elements, in the same method. Most of those were relaxed by a learned potential and then loosely by DFT, which in a few left the potential's cell as it was.", "In our tests the cohesive energies of 22 transition metals missed by 0.4 eV per atom on average, and a compound carries its elements' errors in proportion.", "The states at the Fermi level are averaged over about 0.1 eV.", "A label such as La1 counts that element's sites, in the structure's order.", "The formation energy is relative to double hcp La, hcp Mg and fcc Ir.", "Our list of phases has no other structure of this formula, so none was compared."], "structure": {"cell": {"a": 4.117, "b": 7.89, "c": 14.529}, "sites": [["La", "2a", 0, 0, 0], ["La", "4j", 0.5, 0, 0.3831], ["Mg", "8l", 0, 0.31, 0.3244], ["Ir", "4h", 0, 0.1923, 0.5], ["Ir", "4i", 0, 0, 0.2311]], "relaxed_in": "r²SCAN", "before_relaxation": {"source": "a calculated one from the Alexandria database", "space_group": "Immm", "cell": {"a": 4.133, "b": 7.924, "c": 14.63}, "sites": [["La", "2a", 0, 0, 0], ["La", "4j", 0.5, 0, 0.383], ["Mg", "8l", 0, 0.3099, 0.3249], ["Ir", "4h", 0, 0.1924, 0.5], ["Ir", "4i", 0, 0, 0.2314]]}}, "values": {"formation_energy_eV_per_atom": -0.556, "energy_above_hull_meV_per_atom": 61, "cohesive_energy_eV_per_atom": 4.84, "band_gap_eV": 0.0, "states_at_fermi_level_per_eV_per_atom": 0.39, "unenhanced_sommerfeld_coefficient_mJ_per_K2_per_mol_of_atoms": 0.92, "density_g_per_cm3": 9.03, "volume_Å3_per_atom": 21.45, "magnetic_order": "none", "formation_energy_with_spin_orbit_eV_per_atom": -0.525, "band_gap_with_spin_orbit_eV": 0.0, "states_at_fermi_level_with_spin_orbit_per_eV_per_atom": 0.4, "dimensions_of_bonding": 3, "is_polar": false, "nearest_neighbours_Å": {"Mg–Ir": 2.67, "La–Ir": 3.02}, "neighbours": {"La1": "6 Ir (4 at 3.18 and 2 at 3.36 Å) and 8 Mg at 3.61 Å", "La2": "6 Ir (2 at 3.02 and 4 at 3.07 Å), 6 Mg (4 at 3.31 and 2 at 3.37 Å) and 1 La at 3.40 Å", "Mg": "4 Ir (2 at 2.67, 1 at 2.72 and 1 at 2.80 Å), 3 Mg (1 at 3.00 and 2 at 3.13 Å) and 5 La (2 at 3.31, 1 at 3.37 and 2 at 3.61 Å)", "Ir1": "2 Mg at 2.72 Å (140° apart), 1 Ir at 3.03 Å and 6 La (4 at 3.07 and 2 at 3.18 Å)", "Ir2": "6 Mg (4 at 2.67 and 2 at 2.80 Å) and 3 La (2 at 3.02 and 1 at 3.36 Å)"}, "lowest_mixture_of_other_formulas": [{"formula": "LaMgIr", "space_group": "Pnma", "share_of_atoms": 0.682, "formation_energy_eV_per_atom": -0.655, "structure_is_from": "Alexandria"}, {"formula": "Mg3Ir", "space_group": "P6_3cm", "share_of_atoms": 0.182, "formation_energy_eV_per_atom": -0.35, "structure_is_from": "the Materials Project"}, {"formula": "LaIr2", "space_group": "Fd-3m", "share_of_atoms": 0.136, "formation_energy_eV_per_atom": -0.781, "structure_is_from": "the Materials Project"}], "energy_above_that_mixture_meV_per_atom": 61}, "notes_on_the_results": {"notes": ["DFT reaches this structure both by itself and after a learned potential has taken the relaxation's first steps. No distortion of lower symmetry was looked for, except any that an order of spins or orbitals brings, so the crystal may be unstable against one.", "No lower state came from starting with parallel or opposed spins."]}, "run_times": {"relaxation_and_ground_state": ["The learned potential PET-MAD, first guess at the structure, which DFT may not use (11 atoms): 14 s on 4 vCPUs (AMD EPYC).", "Our DFT code, r²SCAN single point, 10 runs (11 atoms): from 9 s (144 k-points, light settings) to 24 s (135 k-points, spin-polarised, light settings) on 4 vCPUs (AMD EPYC), summing to 2.8 min.", "Our DFT code, r²SCAN single point, 3 runs (22 atoms, 72 k-points, spin-polarised, light settings): 17 to 23 s each on 16 vCPUs (AMD EPYC), summing to 60 s.", "Our DFT code, r²SCAN relaxation (11 atoms, 192 k-points, 8 steps): 17 s on 16 vCPUs (AMD EPYC).", "Our DFT code, r²SCAN relaxation (11 atoms, 64 k-points, 4 steps): 18 s on 4 vCPUs (AMD EPYC).", "Our DFT code, r²SCAN single point with band energies (11 atoms, 192 k-points, bands at 193 k-points): 16 s on 16 vCPUs (AMD EPYC).", "Our DFT code, r²SCAN single point with density of states (11 atoms, 80 k-points, 640-point k-mesh for the density of states): 11 s on 16 vCPUs (AMD EPYC).", "Our DFT code, r²SCAN+SOC single point with density of states (11 atoms, 80 k-points, 640-point k-mesh for the density of states): 31 s on 16 vCPUs (AMD EPYC).", "Together these used 49 vCPU-minutes."]}}